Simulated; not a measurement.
{"formula": "Na5GdMo4O16", "space_group": "I4_1/a", "property": "lattice thermal conductivity", "of": {"temperature_K": 300}, "method": {"name": "the phonons' Boltzmann equation with three-phonon, four-phonon and isotope scattering but none by spins, and wave-like tunnelling between branches, on forces from r²SCAN", "program": "The DFT code, phono3py 4.13 and FourPhonon 1.3, with our own scripts for the force constants", "known_error": "In our test of r²SCAN near 300 K on 7 crystals with such strongly damped phonons, it was typically a factor of 1.4 from the measured value, and mostly too low. None of those was a metal or a magnet, or held hydrogen."}, "notes": ["The crystal is taken as perfectly ordered, and any mixing of its elements on one kind of site, as in a solid solution, would usually lower the conductivity, and greatly if their masses differ widely.", "The conductivity is a mean over directions, for the perfect lattice as it is at 0 K, whether or not that survives to this temperature.", "The force constants were fitted to the forces in 36 randomly displaced supercells, with Born charges found by perturbation theory with PBEsol+U, on the crystal as relaxed in that, with a U of 4.38 eV on Mo.", "The forces are those of the ferromagnetic state that was calculated, at 0 K. Heat that the spins carry is left out, and so is their scattering of phonons. That scattering would lower the lattice's part, above all where the spins are disordered. In our test at 300 K, MnF₂, MnO and MnTe, and NiO and Fe₂O₃ with a U, came out at 0.7 to 1.4 times their measured conductivities, but Cr₂O₃ at 3.4 times.", "The strongest bonds set the cubic forces' share, which says little of a loosely held atom.", "The carriers' medians are weighted by the heat that each mode carries, and that of the free path needn't be the product of the other two. These medians follow whichever modes still carry the heat, so more scattering can raise them.", "Branches are counted from the lowest at each wavevector.", "The phonons' mesh has 250 wavevectors, and a listed mode's share of the heat is that of all its equivalent wavevectors together. The modes nearest Γ also stand for the longer waves that the mesh misses, so their shares, and those of the lowest frequencies, depend on the mesh.", "Tunnelling between branches is in the conductivity, and is left out of the shares of the heat and of the medians.", "An element's sites are numbered in the order in which the structure lists them.", "The heat capacity and the diffusivity too are the vibrations' alone.", "Wavevectors q are in the reciprocal axes of the conventional cell.", "The remaining notes are on the crystal's structure and ground state.", "In a wide-gap oxide of Ti, V, Nb, Ta, Mo or W, the gap in r²SCAN is typically 0 to 15% below the measured edge of absorption, by our tests.", "r²SCAN can choose the wrong magnetic order, or give one to a crystal that really has none."], "caution": "Some of these results are doubtful; see the notes after them.", "values": {"conductivity_W_per_m_K": 1.4, "conductivity_by_axis_W_per_m_K": {"a": 1.4, "b": 1.4, "c": 1.3}, "isotopically_pure_conductivity_W_per_m_K": 1.4, "conductivity_in_100_nm_grains_W_per_m_K": 1.2, "conductivity_by_axis_within_one_100_nm_grain_W_per_m_K": {"a": 1.2, "b": 1.2, "c": 1.1}, "frequency_below_which_heat_is_carried_in_100_nm_grains_cm-1": {"50%": 42, "90%": 165}, "percent_of_heat_by_the_lowest_three_branches_in_100_nm_grains": 68, "lattice_thermal_diffusivity_mm2_per_s": 0.61, "isochoric_heat_capacity_MJ_per_m3_K": 2.24, "heat_carriers": {"median_free_path_nm": 18, "median_speed_km_per_s": 2.2, "median_lifetime_ps": 7.3, "percent_of_heat_capacity_that_carries_half_the_heat": 0.37}, "frequency_below_which_heat_is_carried_cm-1": {"50%": 37, "90%": 126}, "percent_of_heat_by_frequency_cm-1": {"0 to 50": 68, "50 to 100": 19, "100 to 150": 5, "150 to 200": 2, "200 to 250": 1, "250 to 300": 0, "300 to 350": 1, "over 350": 5}, "percent_of_heat_by_branch": {"1": 23, "2": 24, "3": 27, "4": 2, "5": 2, "6": 1, "7 to 156": 20}, "modes_that_carry_the_most_heat": [{"branch": 3, "at": "q = (1/5, 0, 0)", "equivalent_wavevectors": 4, "frequency_cm-1": 28, "speed_km_per_s": 4.6, "lifetime_ps": 19, "percent_of_heat": 7.0}, {"branch": 3, "at": "q = (1/5, 0, 1/5)", "equivalent_wavevectors": 8, "frequency_cm-1": 38, "speed_km_per_s": 4.3, "lifetime_ps": 8.7, "percent_of_heat": 4.9}, {"branch": 3, "at": "q = (0, 0, 1/5)", "equivalent_wavevectors": 2, "frequency_cm-1": 27, "speed_km_per_s": 4.4, "lifetime_ps": 23, "percent_of_heat": 4.0}, {"branch": 2, "at": "q = (1/5, 1/5, 0)", "equivalent_wavevectors": 4, "frequency_cm-1": 21, "speed_km_per_s": 2.9, "lifetime_ps": 29, "percent_of_heat": 3.7}, {"branch": 2, "at": "q = (1/5, 0, 0)", "equivalent_wavevectors": 4, "frequency_cm-1": 14, "speed_km_per_s": 2.4, "lifetime_ps": 31, "percent_of_heat": 3.0}, {"branch": 1, "at": "q = (1/5, 0, 1/5)", "equivalent_wavevectors": 8, "frequency_cm-1": 18, "speed_km_per_s": 2.1, "lifetime_ps": 20, "percent_of_heat": 2.8}, {"branch": 1, "at": "q = (1/5, 0, 0)", "equivalent_wavevectors": 4, "frequency_cm-1": 12, "speed_km_per_s": 2.7, "lifetime_ps": 22, "percent_of_heat": 2.8}, {"branch": 2, "at": "q = (1/5, 0, 1/5)", "equivalent_wavevectors": 8, "frequency_cm-1": 20, "speed_km_per_s": 2.4, "lifetime_ps": 14, "percent_of_heat": 2.5}], "heat_capacity_weighted_anharmonic_linewidth_percent_of_frequency": 4.1, "cubic_forces_at_classical_thermal_displacements_percent_of_harmonic": 15, "four_phonon_percent_of_heat_carrying_phonons_scattering": 9, "tunnelling_percent_of_conductivity": 32}, "structure": {"origin_choice": 2, "cell": {"a": 11.432, "c": 11.368}, "sites": [["Na", "4a", 0, 0.25, 0.125], ["Na", "16f", 0.1215, 0.0459, 0.843], ["Gd", "4b", 0, 0.25, 0.625], ["Mo", "16f", 0.0943, 0.0686, 0.3611], ["O", "16f", 0.0297, 0.3983, 0.2746], ["O", "16f", 0.061, 0.3636, 0.7913], ["O", "16f", 0.0838, 0.4313, 0.562], ["O", "16f", 0.1803, 0.4656, 0.9822]], "relaxed_in": "r²SCAN", "starting_structure": "a calculated one from the Materials Project"}, "ground_state": {"method": "r²SCAN", "program": "dft", "energy_above_hull_meV_per_atom": 0, "magnetic_order": "ferromagnetic", "kind_of_order_is_decided_in_this_method": false}, "notes_on_the_results": {"notes": ["The conductivity would be 8% higher without four-phonon scattering, and unchanged in the relaxation-time approximation.", "Our own correction for the longest sound waves, which phono3py's mesh samples poorly, gives 11% of the conductivity.", "The grains' walls are taken to scatter every phonon. The conductivity in grains includes 0.45 W/(m K) of tunnelling, which was calculated again with the walls' scattering added to the modes' widths. The values by axis within one grain include tunnelling.", "Tunnelling isn't calculated again for the mean values without four-phonon scattering and with one isotope of each element, but is held at 0.45 W/(m K).", "By the fitted force constants, the lowest optical mode at Γ is 68 cm⁻¹, with 33% of its kinetic energy on Mo, 33% on O (14% on O4) and 29% on Gd; and the lowest mode of the waves that double the cell, at q = (1/2, 0, 1/2), is 37 cm⁻¹, moving the atoms mostly perpendicular to c, with 43% of its kinetic energy on Mo, 27% on O, 18% on Gd and 12% on Na. Under 40 cm⁻¹ the fit can be off by tens of cm⁻¹, and can hide a weak instability. A mode can be low because its atoms are heavy, so these shares needn't show which atom is held most loosely.", "At 300 K its phonons are strongly damped. Heat then also shifts their frequencies, which is left out, and can change the value by a third or more.", "A separate calculation of its harmonic spectrum, by frozen waves, found no imaginary mode at its own wavevectors.", "The remaining notes are on the crystal's structure and ground state.", "The magnetic order is undecided, since the lowest states are too close to rank with confidence."]}, "run_times": {"this_property": ["Drawing of randomly displaced supercells: 6 s on 4 vCPUs (Intel Xeon).", "r²SCAN single point, 40 runs (spin-polarised): from 56 s (156 atoms, 4 k-points) to 3.5 min (260 atoms, 4 k-points) on 16 vCPUs (AMD EPYC), summing to 70 min.", "PBEsol+U single point, 2 runs (52 atoms, spin-polarised): 9 s (16 k-points) and 22 s (4×4×4 k-mesh) on 16 vCPUs (AMD EPYC).", "PBEsol+U relaxation (52 atoms, 16 k-points, spin-polarised, 5 steps): 23 s on 16 vCPUs (AMD EPYC).", "PBEsol+U single point with band energies, 2 runs (52 atoms, 4×4×4 k-mesh, spin-polarised): 28 s (bands at 28 k-points) and 57 s (bands at 33 k-points) on 16 vCPUs (AMD EPYC).", "PBEsol+U DFPT permittivity and Born charges with their ground state (52 atoms, 16 k-points, further k-points of its own for the field's response, spin-polarised): 85 s on 16 vCPUs (AMD EPYC).", "phono3py and FourPhonon, phonon Boltzmann transport with three-phonon scattering and randomly sampled four-phonon processes, after a fit of force constants to given forces (52 atoms, 250 three-phonon q-points): 25 min on 16 vCPUs (Intel Xeon).", "Together these used 26 vCPU-hours."]}}